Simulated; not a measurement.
{"formula": "Rb2ZrF6", "space_group": "P-3m1", "property": "the phonon spectrum, its stability, and the vibrational entropy and zero-point energy", "method": {"name": "harmonic phonons, starting from the crystal as relaxed in r²SCAN", "program": "dft", "settings": {"functional": "PBEsol"}, "run_in": "PBEsol", "as_run": ["The crystal was first relaxed again in that method, from 17.22 to 17.26 Å³ per atom.", "The LO–TO splitting is from Born charges and ε∞ found by perturbation theory with PBEsol."], "by_quantity": ["standard entropy: PBEsol, harmonic, at 298 K, on the crystal relaxed again in that", "heat capacity: PBEsol, harmonic, at constant volume, at 298 K, on the crystal relaxed again in that", "highest phonon at Γ without LO–TO splitting: PBEsol, harmonic, on the crystal relaxed again in that"], "in_general": "Force constants come from frozen waves, after relaxing the crystal again if the functional is another, and the LO–TO splitting from Born charges. Anharmonicity is left out, so a structure that heat keeps stable can have imaginary modes. Soft modes depend strongly on the cell, and therefore on the functional. Nine in ten simple crystals' entropies lie within 6% of measured ones (76 tests; CRC Handbook; Robie and Hemingway, 1995). The DFT code gives the forces and Born charges. Our own scripts find the force constants and frequencies at the calculated wavevectors. phonopy interpolates between them, and the scripts sum over its modes."}, "notes": ["Harmonic phonons with PBEsol, by frozen waves at 6 distinct wavevectors, interpolated by phonopy from a superlattice that is at least 12 Å across. The crystal was first relaxed again in that method, from 17.22 to 17.26 Å³ per atom. The LO–TO splitting is from Born charges and ε∞ found by perturbation theory with PBEsol.", "Dispersion: every mode's frequency in cm⁻¹ along three lines from Γ, in the reciprocal axes of the conventional cell, up to the wave that doubles the primitive cell. A point with * is interpolated. At ζ = 0 the modes have the field of a long wave along that line."], "values": {"has_no_imaginary_phonon_by_PBEsol": true, "lowest_optical_phonon_at_Γ_(negative_if_imaginary)_by_PBEsol_in_cm⁻¹": 11, "highest_phonon_at_Γ_without_the_LO_shift_by_PBEsol_in_cm⁻¹": 569, "lowest_phonon_among_the_waves_that_double_the_cell_(negative_if_imaginary)_by_PBEsol_in_cm⁻¹": 40, "most_imaginary_phonon_(negative_or_0_if_there_is_none)_by_PBEsol_in_cm⁻¹": 0, "top_of_the_phonon_spectrum_by_PBEsol_in_cm⁻¹": 573, "mean_phonon_frequency_by_PBEsol_in_cm⁻¹": 203, "ratio_of_the_lowest_phonon_gap's_upper_edge_to_its_lower_(1_if_there_is_no_gap)_by_PBEsol": 1.86, "zero-point_energy_by_PBEsol_in_meV_per_atom": 37.8, "vibrational_entropy_at_298_K_by_PBEsol_in_J/(K·mol_of_atoms)": 35.9, "harmonic_heat_capacity_at_298_K_by_PBEsol_in_J/(K·mol_of_atoms)": 22.2}, "structure": {"cell": {"a": 6.127, "c": 4.768}, "sites": [["Rb", "2d", "1/3", "2/3", 0.302], ["Zr", "1a", 0, 0, 0], ["F", "6i", 0.1592, 0.8408, 0.7694]], "relaxed_in": "r²SCAN", "starting_structure": "a measured one from the Crystallography Open Database"}, "notes_on_the_results": {"notes": ["Structure in PBEsol: {\"group\": \"P-3m1\", \"cell\": {\"a\": 6.119, \"c\": 4.791}, \"sites\": [[\"Rb\", \"2d\", \"1/3\", \"2/3\", 0.3053], [\"Zr\", \"1a\", 0, 0, 0], [\"F\", \"6i\", 0.1589, 0.8411, 0.7703]]} Neighbours: Rb has 12 F (3 at 2.90, 6 at 3.08 and 3 at 3.16 Å) [RbF₁₂ anticuboctahedron]. Zr has 6 F at 2.01 Å [ZrF₆ octahedron]. F has 1 Zr at 2.01 Å and 4 Rb (1 at 2.90, 2 at 3.08 and 1 at 3.16 Å). The shortest Rb–Zr distance is 3.82 Å and Rb–Rb 4.00 Å.", "Stability: no mode is imaginary at the wavevectors that were calculated, and the interpolation finds none between them, though it can miss a weak instability to a uniform strain. But the mode of 11 cm⁻¹ at Γ is within the calculation's noise of zero, and so might be imaginary.", "At Γ the optical modes are at 11, 64, 68 (×2), 72, 76 (×2), 76 (×2), 134 (×2), 138, 161, 209 (×2), 223 (×2), 241, 456 (×2), 483, 492 (×2) and 569 cm⁻¹. That is without the field of a longitudinal wave, with which the highest is 573 cm⁻¹. No mode elsewhere is higher.", "On the zone's boundary, where a wave doubles the cell, the lowest mode at each point is 40 cm⁻¹ at M, 47 cm⁻¹ at L and 56 cm⁻¹ at A. The softest has 49% of its kinetic energy on F, 31% on Zr and 20% on Rb, and moves the atoms mostly along c. F moves furthest.", "Branches, with each element's share of their kinetic energy: 21 from 0 to 245 cm⁻¹ (61% F, 29% Rb, 10% Zr); 6 from 455 to 573 cm⁻¹ (85% F, 15% Zr). The gap between them is 210 cm⁻¹ wide, and the frequency of its upper edge is 1.86 times that of its lower edge.", "The mean frequency is 203 cm⁻¹. By element it is 68 for Rb, 230 for Zr and 244 for F. At 298 K the root-mean-square displacement along one axis, averaged over all directions, is 0.161 Å for Rb, 0.122 Å for Zr and 0.199 Å for F. No displacement here counts as a value, and each may be far off, since they rest on a mode that is too near zero beside the calculation's noise.", "The zero-point energy is 37.8 meV per atom, and the vibrational free energy, with it, is −24 meV per atom at 298 K, −164 at 600 K and −409 at 1000 K. At 298 K the entropy is 35.9 and the heat capacity at constant volume 22.2 J/(K·mol of atoms), which is 89% of 3R. These leave out anharmonicity and thermal expansion.", "Along (ζ, 0, 0), ζ = 0: 0 (×3), 11, 64, 68 (×2), 72, 76, 76 (×2), 123, 134, 134, 138, 161, 209, 223 (×2), 232, 241, 456 (×2), 483, 492, 569, 573; ζ = 1/4*: 25, 26, 35, 51, 63, 65, 65, 70, 72, 81, 81, 115, 131, 137, 146, 157, 209, 219, 228, 233, 239, 455, 459, 480, 494, 568, 571; ζ = 1/2: 40, 43, 48, 56, 56, 57, 67, 77, 80, 88, 90, 97, 127, 139, 152, 155, 211, 213, 232, 233, 237, 455, 461, 477, 495, 567, 568.", "Along (ζ, ζ, 0), ζ = 0: as above; ζ = 1/3*: 42, 49, 53 (×2), 58, 65 (×2), 80 (×2), 84 (×2), 95, 135 (×2), 150, 160, 210 (×2), 234 (×2), 236, 459, 460 (×2), 539 (×2), 568; ζ = 1/2: 40, 43, 48, 56, 56, 57, 67, 77, 80, 88, 90, 97, 127, 139, 152, 155, 211, 213, 232, 233, 237, 455, 461, 477, 495, 567, 568.", "Along (0, 0, ζ), ζ = 0: 0 (×3), 11, 64, 68 (×2), 76 (×2), 76 (×2), 102, 134 (×2), 138, 204, 209 (×2), 223 (×2), 241, 456 (×2), 492 (×2), 560, 569; ζ = 1/4: 28 (×2), 41, 48, 57 (×2), 67, 72 (×2), 77 (×2), 100, 118 (×2), 133, 209, 211 (×2), 229 (×2), 237, 458 (×2), 487 (×2), 553, 570; ζ = 1/2: 56 (×2), 59 (×2), 59, 63 (×2), 66, 73 (×2), 81, 89, 93 (×2), 126, 213 (×2), 223, 223, 233 (×2), 461 (×2), 482 (×2), 549, 570."]}, "run_times": {"this_calculation": ["PBEsol single point, 33 runs: from 2 s (9 atoms, 80 k-points) to 16 s (18 atoms, 64 k-points) on 4 vCPUs (AMD EPYC), summing to 6.4 min.", "PBEsol single point, 12 runs (36 atoms, 32 k-points): 8 to 24 s each on 16 vCPUs, summing to 3.1 min.", "PBEsol relaxation (9 atoms, 80 k-points, 5 steps): 7 s on 4 vCPUs (AMD EPYC).", "PBEsol single point with band energies, 2 runs (9 atoms, 80 k-points): 2 s (bands at 15 k-points) and 5 s (bands at 69 k-points) on 4 vCPUs (AMD EPYC).", "PBEsol DFPT permittivity and Born charges with their ground state (9 atoms, 80 k-points): 15 s on 4 vCPUs (AMD EPYC).", "phonopy, phonon spectrum and thermal properties from given force constants (9 atoms): 3 s on 4 vCPUs (AMD EPYC).", "phonopy, phonon dispersion from given force constants (9 atoms): 2 s on 4 vCPUs (AMD EPYC).", "Together these used 77 vCPU-minutes."]}}